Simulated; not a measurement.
{"formula": "MnCu7Al4", "space_group": "P-1", "property": "relaxed structure and formation energy", "method": {"name": "r²SCAN", "program": "dft", "known_error": "On magnetic metals in our tests, it missed measured formation enthalpies by 0.08 eV per atom and volumes by 2% on average. Its competing phases and elements may have used any of our builds. Put on one zero, their energies agreed within 0.13 meV per atom in nine of ten, but about one magnetic run in fifty ended in another state."}, "notes": ["A learned potential took the relaxation's first steps, and DFT finished it. No distortion of lower symmetry was looked for, except any that an order of spins or orbitals brings, so the crystal may be unstable against one.", "The hull is built from a list of measured and predicted phases of these elements, in the same method. Most of those were relaxed by a learned potential and then loosely by DFT, which in a few left the potential's cell as it was.", "In our tests the cohesive energies of 22 transition metals missed by 0.4 eV per atom on average, and a compound carries its elements' errors in proportion.", "The states at the Fermi level are averaged over about 0.1 eV.", "A label such as Cu1 counts that element's sites, in the structure's order.", "The formation energy is relative to antiferromagnetic δ-Mn (lower in r²SCAN than its usual form), fcc Cu and fcc Al.", "Our list of phases has no other structure of this formula, so none was compared.", "r²SCAN can give a metal moments that are too large, or that the real one lacks, and can choose the wrong order."], "structure": {"cell": {"a": 5.136, "b": 5.962, "c": 5.585, "alpha": 74.11, "beta": 68.18, "gamma": 80.26}, "sites": [["Mn", "1a", 0, 0, 0], ["Cu", "1d", 0.5, 0, 0], ["Cu", "2i", 0.0976, 0.3469, 0.1601], ["Cu", "2i", 0.2502, 0.0099, 0.49], ["Cu", "2i", 0.3241, 0.3346, 0.6679], ["Al", "2i", 0.1715, 0.6782, 0.3465], ["Al", "2i", 0.4072, 0.6781, 0.8134]], "relaxed_in": "r²SCAN", "before_relaxation": {"source": "a calculated one from the Alexandria database", "space_group": "P-1", "cell": {"a": 5.266, "b": 5.852, "c": 5.863, "alpha": 72.83, "beta": 65.15, "gamma": 78.25}, "sites": [["Mn", "1a", 0, 0, 0], ["Cu", "1d", 0.5, 0, 0], ["Cu", "2i", 0.0956, 0.3436, 0.1618], ["Cu", "2i", 0.2503, 0.0049, 0.493], ["Cu", "2i", 0.3277, 0.3349, 0.6666], ["Al", "2i", 0.168, 0.6817, 0.3389], ["Al", "2i", 0.4051, 0.6803, 0.8171]]}}, "values": {"formation_energy_eV_per_atom": -0.177, "energy_above_hull_meV_per_atom": 67, "cohesive_energy_eV_per_atom": 3.91, "band_gap_eV": 0.0, "states_at_fermi_level_per_eV_per_atom": 0.29, "unenhanced_sommerfeld_coefficient_mJ_per_K2_per_mol_of_atoms": 0.68, "density_g_per_cm3": 6.63, "volume_Å3_per_atom": 12.69, "magnetic_order": "antiferromagnetic", "kind_of_order_is_decided_in_this_method": true, "net_moment_μB_per_formula_unit": 0.0, "dimensions_of_bonding": 3, "is_polar": false, "nearest_neighbours_Å": {"Cu–Al": 2.47, "Cu–Cu": 2.54, "Mn–Cu": 2.57}, "neighbours": {"Mn": "8 Cu (2 at 2.57, 4 at 2.64 and 2 at 2.65 Å) and 4 Al (2 at 2.62 and 2 at 2.69 Å) [cuboctahedron]", "Cu1": "6 Cu (2 at 2.57, 2 at 2.62 and 2 at 2.75 Å), 2 Mn at 2.57 Å and 4 Al (2 at 2.60 and 2 at 2.63 Å) [cuboctahedron]", "Cu2": "6 Cu at 2.54 to 2.82 Å, 5 Al at 2.56 to 2.62 Å and 1 Mn at 2.65 Å [cuboctahedron]", "Cu3": "4 Al at 2.47 to 2.66 Å, 7 Cu at 2.54 to 2.82 Å and 1 Mn at 2.64 Å [cuboctahedron]", "Cu4": "5 Al (1 at 2.54, 3 at 2.55 and 1 at 2.59 Å), 6 Cu at 2.54 to 2.80 Å and 1 Mn at 2.64 Å [cuboctahedron]", "Al1 and Al2": "8 Cu at 2.47 to 2.66 Å, 1 Mn at 2.62 to 2.69 Å and 3 Al at 2.75 to 2.85 Å"}, "lowest_mixture_of_other_formulas": [{"formula": "Cu9Al4", "space_group": "P-43m", "share_of_atoms": 0.812, "formation_energy_eV_per_atom": -0.23, "structure_is_from": "the Materials Project"}, {"formula": "MnAl", "space_group": "P4/mmm", "share_of_atoms": 0.146, "formation_energy_eV_per_atom": -0.324, "structure_is_from": "the Materials Project"}, {"formula": "Cu2MnAl", "space_group": "Fm-3m", "share_of_atoms": 0.042, "formation_energy_eV_per_atom": -0.227, "structure_is_from": "the Materials Project"}], "energy_above_that_mixture_meV_per_atom": 67}, "run_times": {"relaxation_and_ground_state": ["The learned potential PET-OMat, first guess at the structure, which DFT may not use (12 atoms): 8 s on 4 vCPUs (Intel Xeon).", "r²SCAN single point (12 atoms, 64 k-points, spin-polarised): 23 s on 4 vCPUs (Intel Xeon).", "r²SCAN single point, 15 runs (spin-polarised): from 17 s (12 atoms, 336 k-points, light settings) to 99 s (12 atoms, 616 k-points) on 16 vCPUs, summing to 11 min.", "r²SCAN relaxation, 4 runs (spin-polarised): from 43 s (12 atoms, 294 k-points, 7 steps) to 1.9 min (24 atoms, 336 k-points, 5 steps) on 16 vCPUs (AMD EPYC), summing to 4.5 min.", "r²SCAN single point with band energies, 2 runs (24 atoms, 336 k-points, spin-polarised): 1.9 min (bands at 213 k-points) and 5.0 min (bands at 214 k-points) on 16 vCPUs.", "Together these used 6.0 vCPU-hours."]}}